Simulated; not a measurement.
{"formula": "CaFeCuC", "space_group": "P4/nmm", "property": "Bader charges", "method": {"name": "r²SCAN, with Bader's analysis of the density", "program": "our DFT code", "known_error": "In our tests on over 100 crystals, our DFT code's and VASP's mean charges of an element differed by 0.01 e in the median, and by about 0.3 e at most, in perchlorates, where our DFT code's match a calculation with all the electrons."}, "notes": ["A Bader charge is not an oxidation state: in a salt it's usually smaller, and in an alloy it also counts how the atoms share the space.", "Our own script averages the atoms' charges, and gives any maximum of the density on a bond between two like atoms of a non-metal or metalloid to those atoms.", "Electrons between the atoms, as in an electride, count as an atom's unless the density has a maximum there.", "The remaining notes are on the crystal's structure and ground state.", "r²SCAN puts the magnetic metals Cr, Fe and Co too low in energy beside many of their compounds, so one that has been made can seem unstable, most of all where that element is among its competing phases."], "caution": "The crystal's structure or ground state is in some doubt; see the notes after the results.", "values": {"mean_charges_e": {"Ca": 1.35, "Fe": 0.57, "Cu": -0.56, "C": -1.37}, "mean_basin_volumes_Å3": {"Ca": 14.1, "Fe": 9.7, "Cu": 20.4, "C": 13.9}}, "structure": {"origin_choice": 2, "cell": {"a": 3.434, "c": 9.851}, "sites": [["Ca", "2c", 0.25, 0.25, 0.2471], ["Fe", "2a", 0.75, 0.25, 0], ["Cu", "2b", 0.75, 0.25, 0.5], ["C", "2c", 0.25, 0.25, 0.9148]], "relaxed_in": "r²SCAN", "starting_structure": "a calculated one from the Alexandria database"}, "ground_state": {"method": "r²SCAN", "program": "our DFT code", "energy_above_hull_meV_per_atom": 204, "magnetic_order": "antiferromagnetic", "kind_of_order_is_decided_in_this_method": false}, "notes_on_the_results": {"notes": ["The remaining notes are on the crystal's structure and ground state.", "The magnetic order is undecided, since the lowest states are too close to rank with confidence. DFT often gives a metal weak moments that the real one lacks, so this one's may not be real."]}, "run_times": {"this_property": ["Our DFT code, r²SCAN single point with Bader charges (8 atoms, 768 k-points, spin-polarised): 2.6 min on 4 vCPUs (Intel Xeon)."]}}